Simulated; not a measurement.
{"formula": "Li4US4", "space_group": "C2/m", "property": "magnetic ordering temperature, exchange couplings and magnons", "method": {"name": "r²SCAN fit to collinear orders' energies, with a classical Monte Carlo", "program": "The DFT code and UppASD 6.0.2", "known_error": "Our tests had too few crystals with such spins to give its error."}, "notes": ["The couplings are from the energies of collinear orders, with the relaxed crystal held. 14 runs were made, in cells of up to 36 atoms. The k-meshes have 32 to 60 points.", "The Curie–Weiss temperature is much rougher than an ordering temperature, and can have the wrong sign where couplings compete.", "With the same couplings, quantum spins S would have mean-field and Curie–Weiss temperatures (S + 1)/S times as large as these classical ones.", "The remaining notes are on the crystal's structure and ground state.", "A partly filled 5f shell has several states in r²SCAN, and a calculation can end in one that is up to 0.1 eV per atom above the lowest, with another gap and another ranking of the magnetic orders.", "The ground state's moments on uranium are the spins alone, without the orbital moments that spin–orbit coupling brings. The real moments on uranium, and their order, may be quite different, or they may vanish.", "r²SCAN puts the filled 5f levels of uranium too high and the empty ones too low, so the real gap may be much wider than r²SCAN's.", "With spin–orbit coupling a gap in r²SCAN is usually too narrow, so it needn't be nearer the real one than the gap without.", "r²SCAN can choose the wrong magnetic order, or give one to a crystal that really has none."], "caution": "Some of these results are doubtful; see the notes after them.", "values": {"neel_temperature_K": null}, "structure": {"cell": {"a": 12.56, "b": 3.92, "c": 9.346, "beta": 125.4}, "sites": [["Li", "4i", 0.2032, 0, 0.8164], ["Li", "4i", 0.3492, 0, 0.6235], ["U", "2a", 0, 0, 0], ["S", "4i", 0.2334, 0, 0.3066], ["S", "4i", 0.4188, 0, 0.1202]], "relaxed_in": "r²SCAN", "starting_structure": "a calculated one from the Alexandria database"}, "ground_state": {"method": "r²SCAN", "program": "dft", "energy_above_hull_meV_per_atom": 26, "magnetic_order": "antiferromagnetic"}, "notes_on_the_results": {"notes": ["The fit is too poor for any of the figures below to be given as a value. Such a misfit comes from couplings of more than two spins, from orbitals that are filled differently in different orders, or from longer couplings than could be fitted.", "They are fitted to E = −Σ J e·e over pairs of unit vectors, so a positive J favours parallel spins. There are 4 couplings, out to 7.9 Å, which take in those of longer bonds. Of the couplings, 2 are too small to tell from none, and taken as none. The fit misses the energies by 2.6 meV per spin, where those energies span 27 meV per spin. The spins are U 2.0 μB, by the orders' net moments. Spin–orbit coupling is left out, and the functional describes the f moments of U badly, so what follows may be far from the truth.", "The chief couplings in meV, each with the first atom's number of such neighbours: U–U −7.3 (2 at 3.92 Å), +8.9 (2 at 7.84 Å).", "All of one atom's couplings add up to: U +3.24 meV.", "Cooled in UppASD, the model ends in a spiral or canted state, 15 meV per spin below this order. That gain is 90.0% of the cooled state's energy. In that state the U–U pairs at 3.92 Å that are parallel in this order have a mean cosine of −1.00.", "In a classical Monte Carlo (UppASD) it is disordered even at a twenty-fifth of the 126 K of mean field, so no ordering temperature or magnons are given. Its couplings of over a twentieth of the strongest join the spins only into chains. The Curie–Weiss temperature is +13 K for these classical spins."]}, "run_times": {"this_property": ["r²SCAN single point, 14 runs (spin-polarised): from 12 s (18 atoms, 48 k-points) to 2.4 min (36 atoms, 32 k-points) on 16 vCPUs (Intel Xeon), summing to 10 min.", "UppASD, classical Heisenberg Monte Carlo temperature scan with the model's ground state (2 spins and 4 couplings per cell, supercells of some thousands of spins): 22 s on 16 vCPUs (AMD EPYC).", "Together these used 2.9 vCPU-hours."]}}